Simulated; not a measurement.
{"formula": "C14H15ClN2O", "space_group": "P-1", "property": "electric field gradients and quadrupole couplings", "method": {"name": "r²SCAN+rVV10", "program": "dft", "known_error": "In our tests on 74 crystals, 83 quadrupole couplings of various elements lay typically 10% from the measured ones, and within 25% four times in five, though small ones can be far off."}, "notes": ["The gradients are for atoms at rest. Vzz is the tensor's principal value of largest size. A coupling is the size of eQVzz/h, for the isotope's tabulated quadrupole moment Q (Stone, IAEA, INDC(NDS)-0833, 2021). A site's number counts its element's sites in the structure's order.", "Our tests had no ²H, and no ¹⁴N in a molecule. Where water or a CH₃, NH₃ or NH₄ group turns, a measured coupling is an average, and can be far smaller.", "The remaining notes are on the crystal's structure and ground state.", "In a crystal of molecules, the gap in r²SCAN+rVV10 was typically 35 to 45% narrower than by G₀W₀ in our tests."], "caution": "Some of these results are doubtful; see the notes after them.", "structure": {"cell": {"a": 6.884, "b": 9.639, "c": 10.243, "alpha": 97.98, "beta": 100.22, "gamma": 112.97}, "sites": [["C", "2i", 0.0434, 0.1996, 0.0772], ["C", "2i", 0.087, 0.3465, 0.0507], ["C", "2i", 0.0809, 0.1827, 0.2091], ["C", "2i", 0.157, 0.4735, 0.1559], ["C", "2i", 0.1559, 0.3112, 0.3199], ["C", "2i", 0.1858, 0.4564, 0.2911], ["C", "2i", 0.2004, 0.3002, 0.4597], ["C", "2i", 0.2568, 0.4354, 0.5646], ["C", "2i", 0.2764, 0.5754, 0.5269], ["C", "2i", 0.2956, 0.4359, 0.7046], ["C", "2i", 0.333, 0.7102, 0.6265], ["C", "2i", 0.3524, 0.5685, 0.8013], ["C", "2i", 0.3719, 0.7063, 0.7618], ["C", "2i", 0.4115, 0.1382, 0.8805], ["H", "2i", -0.0197, 0.1009, -0.0083], ["H", "2i", 0.0639, 0.357, 0.9457], ["H", "2i", 0.0509, 0.0692, 0.228], ["H", "2i", 0.1907, 0.588, 0.1386], ["H", "2i", 0.1713, 0.0774, 0.4188], ["H", "2i", 0.2309, 0.1608, 0.589], ["H", "2i", 0.2467, 0.6823, 0.3684], ["H", "2i", 0.2801, 0.3304, 0.7364], ["H", "2i", 0.3472, 0.8156, 0.5945], ["H", "2i", 0.3291, 0.2089, 0.9119], ["H", "2i", 0.3833, 0.5669, 0.9084], ["H", "2i", 0.3557, 0.0352, 0.9227], ["H", "2i", 0.4174, 0.811, 0.8382], ["H", "2i", 0.4123, 0.7962, 0.0766], ["H", "2i", 0.488, 0.0914, 0.7113], ["O", "2i", 0.3594, 0.0976, 0.7361], ["N", "2i", 0.1915, 0.1698, 0.4908], ["N", "2i", 0.2442, 0.5817, 0.3936], ["Cl", "2i", 0.1995, 0.8717, 0.3024]], "relaxed_in": "r²SCAN+rVV10", "starting_structure": "a measured one from the Crystallography Open Database"}, "values": {"sites": {"C1": {"Vzz_1e21_V_per_m2": 2.72, "asymmetry": 0.12}, "C2": {"Vzz_1e21_V_per_m2": 3.57, "asymmetry": 0.04}, "C3": {"Vzz_1e21_V_per_m2": 3.29, "asymmetry": 0.28}, "C4": {"Vzz_1e21_V_per_m2": 2.22, "asymmetry": 0.47}, "C5": {"Vzz_1e21_V_per_m2": 1.3, "asymmetry": 0.69}, "C6": {"Vzz_1e21_V_per_m2": -2.86, "asymmetry": 0.65}, "C7": {"Vzz_1e21_V_per_m2": 3.72, "asymmetry": 0.53}, "C8": {"Vzz_1e21_V_per_m2": 1.27, "asymmetry": 0.7}, "C9": {"Vzz_1e21_V_per_m2": -2.83, "asymmetry": 0.61}, "C10": {"Vzz_1e21_V_per_m2": 3.11, "asymmetry": 0.27}, "C11": {"Vzz_1e21_V_per_m2": 2.29, "asymmetry": 0.45}, "C12": {"Vzz_1e21_V_per_m2": 2.57, "asymmetry": 0.17}, "C13": {"Vzz_1e21_V_per_m2": 3.47, "asymmetry": 0.11}, "C14": {"Vzz_1e21_V_per_m2": 3.7, "asymmetry": 0.03}, "H1": {"Vzz_1e21_V_per_m2": 2.9, "asymmetry": 0.06, "isotope": "2H", "quadrupole_coupling_size_MHz": 0.2, "highest_NQR_line_MHz": 0.153}, "H2": {"Vzz_1e21_V_per_m2": 2.82, "asymmetry": 0.03, "isotope": "2H", "quadrupole_coupling_size_MHz": 0.195, "highest_NQR_line_MHz": 0.147}, "H3": {"Vzz_1e21_V_per_m2": 2.76, "asymmetry": 0.1, "isotope": "2H", "quadrupole_coupling_size_MHz": 0.191, "highest_NQR_line_MHz": 0.148}, "H4": {"Vzz_1e21_V_per_m2": 2.86, "asymmetry": 0.07, "isotope": "2H", "quadrupole_coupling_size_MHz": 0.198, "highest_NQR_line_MHz": 0.152}, "H5": {"Vzz_1e21_V_per_m2": 3.16, "asymmetry": 0.17, "isotope": "2H", "quadrupole_coupling_size_MHz": 0.218, "highest_NQR_line_MHz": 0.173}, "H6": {"Vzz_1e21_V_per_m2": 3.11, "asymmetry": 0.17, "isotope": "2H", "quadrupole_coupling_size_MHz": 0.215, "highest_NQR_line_MHz": 0.171}, "H7": {"Vzz_1e21_V_per_m2": 2.73, "asymmetry": 0.22, "isotope": "2H", "quadrupole_coupling_size_MHz": 0.189, "highest_NQR_line_MHz": 0.152}, "H8": {"Vzz_1e21_V_per_m2": 2.85, "asymmetry": 0.1, "isotope": "2H", "quadrupole_coupling_size_MHz": 0.197, "highest_NQR_line_MHz": 0.153}, "H9": {"Vzz_1e21_V_per_m2": 2.81, "asymmetry": 0.09, "isotope": "2H", "quadrupole_coupling_size_MHz": 0.194, "highest_NQR_line_MHz": 0.15}, "H10": {"Vzz_1e21_V_per_m2": 2.74, "asymmetry": 0.08, "isotope": "2H", "quadrupole_coupling_size_MHz": 0.189, "highest_NQR_line_MHz": 0.146}, "H11": {"Vzz_1e21_V_per_m2": 2.91, "asymmetry": 0.07, "isotope": "2H", "quadrupole_coupling_size_MHz": 0.201, "highest_NQR_line_MHz": 0.154}, "H12": {"Vzz_1e21_V_per_m2": 2.68, "asymmetry": 0.08, "isotope": "2H", "quadrupole_coupling_size_MHz": 0.185, "highest_NQR_line_MHz": 0.142}, "H13": {"Vzz_1e21_V_per_m2": 2.9, "asymmetry": 0.05, "isotope": "2H", "quadrupole_coupling_size_MHz": 0.2, "highest_NQR_line_MHz": 0.153}, "H14": {"Vzz_1e21_V_per_m2": 2.69, "asymmetry": 0.08, "isotope": "2H", "quadrupole_coupling_size_MHz": 0.186, "highest_NQR_line_MHz": 0.143}, "H15": {"Vzz_1e21_V_per_m2": 3.32, "asymmetry": 0.17, "isotope": "2H", "quadrupole_coupling_size_MHz": 0.229, "highest_NQR_line_MHz": 0.181}, "O": {"Vzz_1e21_V_per_m2": -16.4, "asymmetry": 0.95, "isotope": "17O", "quadrupole_coupling_size_MHz": 10.2, "highest_NQR_line_MHz": 2.71}, "N1": {"Vzz_1e21_V_per_m2": -5.21, "asymmetry": 0.51, "isotope": "14N", "quadrupole_coupling_size_MHz": 2.58, "highest_NQR_line_MHz": 2.26}, "N2": {"Vzz_1e21_V_per_m2": -5.56, "asymmetry": 0.43, "isotope": "14N", "quadrupole_coupling_size_MHz": 2.75, "highest_NQR_line_MHz": 2.36}, "Cl": {"Vzz_1e21_V_per_m2": 2.67, "asymmetry": 0.61, "Vzz_axis": "at 34° to the line to its nearest atom, an H", "isotope": "35Cl", "quadrupole_coupling_size_MHz": 5.27, "highest_NQR_line_MHz": 2.79}}}, "ground_state": {"method": "r²SCAN+rVV10", "program": "dft", "energy_above_hull_meV_per_atom": 148, "magnetic_order": "none"}, "notes_on_the_results": {"notes": ["By Löwdin's projections, Cl's p orbital along the axis of Vzz holds 1.85 electrons, and the two across it 1.92 each on average. These counts move charge from anions to cations, so they compare only between sites with like neighbours, and to about 0.03 electron. In our tests an imbalance of under 0.2 electron followed the gradient poorly.", "Where the asymmetry is near 1, Vzz's sign and axis say little.", "The remaining notes are on the crystal's structure and ground state.", "Its volume ends 8% smaller than in the measured structure from which it began. The calculation leaves out thermal and zero-point expansion."]}, "run_times": {"this_property": ["r²SCAN+rVV10 single point with electric field gradients (66 atoms, 72 k-points): 20 s on 16 vCPUs (AMD EPYC).", "r²SCAN+rVV10 single point (66 atoms, 72 k-points): 57 s on 16 vCPUs (Intel Xeon).", "Together these used 21 vCPU-minutes."]}}